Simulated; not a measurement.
{"film": "Ir", "face": "Ir(111)", "precursor": "IrH(CO)4", "co_reactants": ["H2O"], "about": "A calculated cycle of thermal atomic layer deposition (ALD), in growth on one face of the film itself, so it says nothing of nucleation on another material. Its values are calculated, and use a measurement only where they say so. The precursor and the process may never have been tried, and volatility wasn't calculated. * marks an adsorbed species, (g) a gas and (s) a solid. Formulas show which atoms are joined, and no multiple bonds.", "caveat": "In rev-vdW-DF2's tests of this slab with Cl, CO and an adatom, a finer k-mesh than the energies' moved an energy of adsorption by up to 0.02 eV (1.0%), a wider cell (where the site was the same) by 0.05 eV (2.3%), and more held layers by 0.06 eV (2.9%), where the percentages are of those energies' mean size.", "series": ["Thermal ALD on Ir(111) with H2O, in which the metal's precursor changes", "Thermal ALD on Ir(111) from IrH(CO)4, in which the co-reactant changes", "Thermal ALD from IrH(CO)4 and H2O, in which the film or its face changes"], "conditions": "IrH(CO)4 at 10 Pa for 2 s, then H2O at 100 Pa for 10 s, each followed by 5 s in vacuum.", "method": {"slab": "The slab was cut from the crystal at rev-vdW-DF2's lattice (a = 3.859 Å), and is 11.1 Å thick, with its lowest 67% of atoms held.", "dft": "Plane-wave PAW DFT in our DFT code. Each adsorbed fragment and each step was calculated alone on a slab about 11 to 14 Å wide. Learned potentials proposed poses and paths, and rev-vdW-DF2 gave the structures and the adsorbates' harmonic vibrations. r²SCAN+rVV10, optB88-vdW and RPBE are single points on those. optB88-vdW is close kin to rev-vdW-DF2, so their agreement shows little. RPBE has no dispersion, and can leave a molecule unbound on those structures, which acts as a false barrier to its landing, so its kinetics means little for bulky precursors.", "network": "The steps were listed by rule: the loss of each ligand, the scissions of small fragments, chosen transfers of H and of ligands, and the ways to volatile products. A step outside that list may be faster. A metal complex or silane that any of our cycles doses is taken only in the pose in which it lands, even where a step makes it on the face. Some have a form that is lower by 0.2 to about 2 eV, so such a step can be far too slow. No step here joins C* to C2*, which can matter. ", "rates": "Harmonic transition-state theory, on the adsorbates' own modes less a saddle's lowest, with those under 50 cm⁻¹ raised to that, and ideal gases with their full entropy. There's no tunnelling, and equivalent paths count once. Diffusion and a molecule's landing in its adsorbed state are assumed to have no barrier. An atom joins or leaves a solid, with no barrier, as a bare adatom. On a flat face a lone one usually lies well above the solid, so the last ligand may leave more easily at a real step or island. A metal atom can also do so with one of the face's O, as at a kink, and in a further run with one halogen. Either can give etching, which may or may not be real. Where DFT's layers of a compound film's own elements, or of Al or Zn, gather into islands, atoms also pass straight between those and the solids, which can speed etching as well as growth, though a step's values are a lone adatom's. Other atoms first have to leave theirs.", "simulation": "Our own mean-field rate equations, with 15 sites a nm² and nothing fitted to measurements, ran from the clean face for up to 100 cycles. Residues can go on building up for thousands, so even a growth that isn't marked as still changing may later fall, or stop. By-products never return, one with a metal, Si or B but no C or H leaves no faster than its vapour pressure in that functional allows (where it isn't also a reactant, and the calculated solids and 100 Pa of O2 can make it up; RPBE's is often many powers of ten above the others', and can give false etching), and the face keeps its structure. In a cycle, residues stay on top and block the face, and a solid that their chemical potentials favour is only noted. The precursor was also run by itself, on the steps that all its cycles on this face share, and once more with its metal's carbides, nitrides, oxides and phosphides free to grow and one atomic layer of the film within reach. Any carbon of its own can also become graphite, with no barrier, in a third such run, and in no other. In those three its own O, and its N except on a nitride, are crowded as its other fragments are. No other solid has a surface of its own, so the model can miss the growth of an oxide that ends a real window. The cycles ended sooner only where they repeated exactly, or were very slow to integrate. Any others are marked as still changing if their deposit varied by over 5% plus 0.005 atoms a nm² in the last 30, unless they swing. A swing's mean can depend on the time steps. Bare foreign adatoms that are under 1e-20 a site name no solid, unless the face also holds islands of them, or bare carbon chains.", "crowding": "A fragment's binding weakens as in DFT's layers of it, or of one with the same two or more atoms other than H, and steeply beyond the densest, which a small cell can make too sharp for a large ligand. Any other, and NH3, is raised by the layer's spreading pressure times its van der Waals footprint, and if it's volatile by at most its binding. Any attraction in DFT's layers is left out, unless single atoms gather into islands. A gas with a calculated vapour pressure counts as volatile above 1e-4 Pa, a sharp switch that can itself start or stop the growth. Only this cycle's own layers lend their curves, so another cycle on this face may crowd the same fragment differently. A molecule that may lie on top of the layer takes almost no room, so one that evaporates slowly can pile up past a layer. A metal complex's saddle is raised as its reactants are, and any other by the mean of its two sides. There are no hydrogen bonds between unlike species, so NH3 and H2O are hindered too much. In 5678 of our rev-vdW-DF2 calculations of a fragment or a saddle in a layer of another, made after this rule was chosen, the mean rise was 0.52 eV, and 0.80 eV by this rule, whose mean error was 0.50 eV (77% of the rises' mean size). 40% of those layers were of O, CO, Cl or F, and 75% on pure metals. A full layer can jam, since a step's products need their whole size in it, which can give a false lack of growth. Growth can be very sensitive to those sizes: making one residue 7% smaller cut one cycle's a hundredfold, and giving fragments that differ only in H their own sizes, in place of one, moved some onsets by over 200 K, in several functionals alike. The model also assumes that H crowds only H, that bare metal atoms crowd only each other, that a co-reactant's own O, N, halogen, Si, B, Al or Zn species crowd only each other (but for O beside a halide or oxide precursor), and that all the rest crowd each other. In DFT's layers those groups do crowd each other. The assumption stands in for a real layer's defects and for reactions on top of it, so the groups' amounts can add up to more than a real face holds. One further run has a single group."}, "checks_against_measurements": ["This model missed our pass mark against published processes (70% of each outcome right, and temperatures within 50 K, better than guessing their median and 75% in order). So did an earlier version, whose cases guided its changes. It ran at its own doses, on flat faces, and is fitted to no case, but wasn't built blind to any. Growth counted, self-limited or not, at any temperature that the paper tried, unless one foreign solid stayed favoured. The figures are rev-vdW-DF2's. Its new cases are too few for a pass. Of 6 processes that grew the metal, it grew it in 3, but all of those are just old cases with one more dose. In 6 that grew an oxide or a nitride, it grew no metal, but nothing else either. For 7 precursors, its temperatures of decomposition were a mean 219 K from the published ones (42% of the absolute temperature; +162 K with its sign), or 120 K (23%; +40 K) if their carbon can become graphite, against 85 K for guessing their median. Many of the published ones are only upper bounds, and one is disputed. On the old cases, which are no test of the changes, it grew the metal in 19 of the 24 that did (RPBE in 4, and rev-vdW-DF2 in 2 if every adsorbate crowds every other), and wrongly in 3 of the 11 that didn't. It was off by 78 K (16%; +58 K) in 18 lowest reported temperatures of growth, against 47 K for guessing, and by 267 K (50%; +255 K) in 8 of decomposition, or 126 K (24%; +37 K) with graphite, against 86 K. Temperatures outside 50 to 650 °C count as those ends, and without graphite 9 of the 15 precursors didn't decompose below 650 °C. Most of the processes that grew the metal burn the ligands of Ru, Rh or Ir, and none confirms the model's growth from a chloride, or of a silicide or an aluminide.", "Against the tabulated enthalpies of 26 whole reactions of 12 precursors (halides, carbonyls and RuO₄), for each molecule of precursor, the mean absolute error was 1.57 eV (47% of the mean size) in rev-vdW-DF2, 1.59 (47%) in r²SCAN+rVV10, 1.94 (57%) in optB88-vdW and 1.76 (52%) in RPBE. Every one was too far uphill in every method, so the methods' spread doesn't show this error. VASP repeated three of them in all but RPBE, and was a further 0.05 to 0.36 eV uphill (2% to 13% of the error). In rev-vdW-DF2, 93 differences between them of over 0.3 eV (5.1 on average) were 15% off, and 95% had the right sign. So rev-vdW-DF2 missed our pass mark (0.5 eV and 15%). For 3 that burn two precursors' ligands, the mean absolute error was 5.53 eV (8.9% of the mean size) in rev-vdW-DF2, 4.46 (7.1%) in r²SCAN+rVV10, 5.67 (9.1%) in optB88-vdW and 4.88 (7.8%) in RPBE. So rev-vdW-DF2 missed our pass mark (the same).", "Against 15 barriers of small molecules on Ru, Rh, Ir and NiAl, derived from measurements (three are those of functionals that match molecular beams, one of them RPBE), the mean absolute error was 0.41 eV (46% of the mean size) in rev-vdW-DF2, 0.50 (55%) in r²SCAN+rVV10, 0.35 (39%) in optB88-vdW and 0.16 (18%) in RPBE. On average rev-vdW-DF2 put the 7 from the gas 0.56 eV (77%) too low, the 5 splittings on the surface 0.29 eV (31%) too low and the 3 recombinations 0.28 eV (22%) too high. In rev-vdW-DF2, 29 differences between them of over 0.2 eV (0.87 on average) were 58% off, and 86% had the right sign. So rev-vdW-DF2 missed our pass mark (0.2 eV and 25%, with differences under 50% off and 85% right in sign). RPBE met it. Trends between faces are barely tested. No measured case had a halogen, a precursor or a large ligand, or was on Mo or a silicide.", "Against 9 binding energies of H, O and small molecules on Ru, Rh and Ir, derived from measurements, the mean absolute error was 0.33 eV (29% of the mean size) in rev-vdW-DF2, 0.49 (43%) in r²SCAN+rVV10, 0.33 (29%) in optB88-vdW and 0.29 (25%) in RPBE. In rev-vdW-DF2, all of them were too strong. RPBE's error is mostly that of NH₃ and two alkanes, which it binds too weakly or not at all. In rev-vdW-DF2, 7 differences between them of over 0.2 eV (0.61 on average) were 25% off, and 100% had the right sign. So rev-vdW-DF2 missed our pass mark (0.2 eV and 25%, with differences under 50% off and 85% right in sign). Trends between faces are barely tested. No measured case had a halogen, a precursor or a large ligand, or was on Mo or a compound."], "this_network": {"fragments": 42, "steps": {"with a saddle": 64, "with no saddle on their lowest proposed path": 2, "with an estimated top": 2, "dropped, since a fragment of theirs falls apart by itself": 1}, "layers": 10}, "how_steps_are_given": "Each functional's list is the reaction energy and the barrier (electronic, in eV), and log10 of the rate constant per second at 200, 300 and 400 °C. All are for the bare face, and count from reactants that lie apart, so crowding changes them. A rate is the constant times each reactant's coverage, and a landing's is for one site at its dose's pressure. The bonds and the prefactor are rev-vdW-DF2's, and the prefactor goes with the electronic barrier at 300 °C. The lists of fastest steps rank only scissions, chosen transfers and desorption, and not additions or most other reverse steps, which may be faster.", "cycle": {"simulation": "rev-vdW-DF2's at 50 °C", "outcome": "self-limited growth", "its last cycle's balance for each Ir atom, to two figures, without traces but with side reactions, which an endless supply of gas can make huge": "IrH(CO)4(g) + 1.9 H2O(g) → Ir(s) + 1.9 CO2(g) + 2 CO(g) + 2.5 H2(g)", "doubt": "For its gases to leave at 50 °C, the model's crowding has to weaken their binding: CO's by at least 1.0 eV. On a real face they may stay, or react in another way.", "route": "One closed route along that cycle's net flows, for one unit of Ir. Others run beside it, so its net reaction needn't be the balance.", "net": {"reaction": "IrH(CO)4(g) + 4 H2O(g) → Ir(s) + 4 CO2(g) + 9/2 H2(g)", "electronic energy, and free energy at 200, 300 and 400 °C with each gas at 1 bar, in eV": {"rev-vdW-DF2": [-0.48, -2.64, -2.95, -3.27], "r²SCAN+rVV10": [-0.19, -2.35, -2.66, -2.98], "optB88-vdW": [-0.54, -2.71, -3.01, -3.33], "RPBE": [-0.2, -2.36, -2.67, -2.99]}, "agreement": "The functionals agree on the sign at 300 °C, where they differ by up to 0.35 eV, or 12% of its mean size.", "by_other_methods": {"about": "Enthalpy at 298 K, partly from measurement. The gases and the solid's free atoms are in each method, in Gaussians, with rev-vdW-DF2's vibrations. The atoms condense by their elements' measured enthalpies of sublimation (CRC Handbook, 2000), and a compound forms from its elements in rev-vdW-DF2. It has no spin–orbit coupling, whose lowering of a heavy atom would put deposition further downhill. No rate or simulation uses it. Against the tabulated enthalpies of 12 reductions of gaseous halides and oxides by H₂, the mean absolute error was 0.46 eV (20% of the mean size) in ωB97M-V, 0.55 (23%) in ωB97M(2) and 0.35 (15%) in CCSD(T). So ωB97M-V missed our pass mark (0.5 eV and 15%). On the 26 reactions by which the slabs' methods were checked, the mean absolute error was 0.72 eV (21% of the mean size) in ωB97M-V, 0.85 (25%) in ωB97M(2) and 0.32 (9.4%) in CCSD(T). On the 3 that burn ligands, the mean absolute error was 1.68 eV (2.7% of the mean size) in ωB97M-V, 1.68 (2.7%) in ωB97M(2) and 0.32 (2.1%) in CCSD(T) (on the 1 that gave a value). No scored case had Rh or Ir.", "enthalpy_at_25_°C_eV": {"CCSD(T)": 0.2, "ωB97M-V": -0.12, "ωB97M(2)": 0.51}}}, "doses": [{"dose": "IrH(CO)4", "sum": "IrH(CO)4(g) + 3 CO* + 4 O* → Ir(CO)3* + 4 CO2(g) + H*", "steps": [{"step": "IrH(CO)4(g) → IrH(CO)2* + 2 CO*", "note": "No minimum was found for IrH(CO)4*, whose pieces stand for it.", "rev-vdW-DF2": [-4.91, 0.0, 3.7, 3.6, 3.6], "r²SCAN+rVV10": [-5.63, 0.0, 3.7, 3.6, 3.6], "optB88-vdW": [-4.89, 0.0, 3.7, 3.6, 3.6], "RPBE": [-3.58, 0.0, 3.7, 3.6, 3.6]}, {"step": "IrH(CO)2* + CO* → IrH(CO)3*", "rev-vdW-DF2": [0.48, 0.5, 7.1, 8.0, 8.7], "r²SCAN+rVV10": [0.54, 0.56, 6.4, 7.5, 8.2], "optB88-vdW": [0.51, 0.51, 7.0, 8.0, 8.6], "RPBE": [0.57, 0.57, 6.4, 7.4, 8.2], "bonds_at_the_saddle": "Ir–C 2.43 Å", "log10_prefactor": 12.4}, {"step": "IrH(CO)3* → Ir(CO)3* + H*", "rev-vdW-DF2": [-0.15, 0.12, 12.3, 12.5, 12.7], "r²SCAN+rVV10": [-0.14, 0.14, 12.1, 12.3, 12.5], "optB88-vdW": [-0.17, 0.12, 12.3, 12.5, 12.6], "RPBE": [-0.15, 0.12, 12.3, 12.5, 12.7], "bonds_at_the_saddle": "Ir–H 2.63 Å", "log10_prefactor": 13.6}, {"step": "CO* + O* → CO2*", "times": "4", "rev-vdW-DF2": [0.8, 1.28, -0.9, 1.5, 3.2], "r²SCAN+rVV10": [0.99, 1.42, -2.3, 0.4, 2.2], "optB88-vdW": [0.75, 1.3, -1.0, 1.4, 3.0], "RPBE": [0.36, 1.35, -1.5, 1.0, 2.7], "bonds_at_the_saddle": "O–C 1.76 Å", "log10_prefactor": 12.8}, {"step": "CO2* → CO2(g)", "times": "4", "rev-vdW-DF2": [0.17, 0.17, 12.3, 12.5, 12.6], "r²SCAN+rVV10": [0.26, 0.26, 11.4, 11.7, 11.9], "optB88-vdW": [0.22, 0.22, 11.8, 12.0, 12.2], "RPBE": [-0.1, 0.0, 13.0, 13.1, 13.1], "log10_prefactor": 14.0}]}, {"dose": "H2O", "sum": "Ir(CO)3* + 4 H2O(g) + H* → Ir(s) + 9/2 H2(g) + 3 CO* + 4 O*", "steps": [{"step": "Ir(CO)3* → Ir(CO)2* + CO*", "rev-vdW-DF2": [-0.28, 0.08, 12.1, 12.2, 12.3], "r²SCAN+rVV10": [-0.33, 0.08, 12.0, 12.2, 12.3], "optB88-vdW": [-0.31, 0.05, 12.4, 12.5, 12.6], "RPBE": [-0.39, 0.05, 12.4, 12.5, 12.6], "bonds_at_the_saddle": "Ir–C 2.45 Å", "log10_prefactor": 12.9}, {"step": "Ir(CO)2* → Ir(CO)* + CO*", "rev-vdW-DF2": [-0.04, 0.29, 9.3, 9.8, 10.2], "r²SCAN+rVV10": [-0.11, 0.22, 10.0, 10.4, 10.7], "optB88-vdW": [-0.03, 0.3, 9.2, 9.7, 10.1], "RPBE": [0.04, 0.43, 7.8, 8.6, 9.2], "bonds_at_the_saddle": "Ir–C 2.98 Å", "log10_prefactor": 12.4}, {"step": "Ir(CO)* → Ir* + CO*", "rev-vdW-DF2": [0.11, 0.48, 7.4, 8.2, 8.8], "r²SCAN+rVV10": [0.08, 0.45, 7.6, 8.4, 9.0], "optB88-vdW": [0.12, 0.52, 6.9, 7.9, 8.5], "RPBE": [0.26, 0.73, 4.7, 6.0, 7.0], "bonds_at_the_saddle": "Ir–C 2.27 Å", "log10_prefactor": 12.4}, {"step": "H2O(g) → H2O*", "times": "4", "rev-vdW-DF2": [-0.53, 0.0, 5.3, 5.2, 5.2], "r²SCAN+rVV10": [-0.7, 0.0, 5.3, 5.2, 5.2], "optB88-vdW": [-0.52, 0.0, 5.3, 5.2, 5.2], "RPBE": [-0.08, 0.0, 3.5, 3.5, 3.6]}, {"step": "Ir* → Ir(s)", "reaction_energy_eV": {"rev-vdW-DF2": -1.83, "r²SCAN+rVV10": -1.93, "optB88-vdW": -1.73, "RPBE": -1.72}}, {"step": "H2O* → OH* + H*", "times": "8", "rev-vdW-DF2": [0.23, 0.79, 5.2, 6.3, 7.1], "r²SCAN+rVV10": [0.18, 0.86, 4.5, 5.7, 6.6], "optB88-vdW": [0.23, 0.81, 5.0, 6.2, 7.0], "RPBE": [0.38, 0.87, 4.4, 5.7, 6.6], "bonds_at_the_saddle": "O–H 1.48 Å", "log10_prefactor": 13.3}, {"step": "2 OH* → H2O* + O*", "times": "4", "rev-vdW-DF2": [-0.49, 0.0, 13.0, 13.1, 13.1], "r²SCAN+rVV10": [-0.47, 0.0, 13.0, 13.1, 13.1], "optB88-vdW": [-0.48, 0.0, 13.0, 13.1, 13.1], "RPBE": [-0.58, 0.0, 13.0, 13.1, 13.1], "bonds_at_the_saddle": "O–H 1.23 Å, H–O 1.20 Å", "log10_prefactor": 13.1}, {"step": "2 H* → H2*", "times": "9/2", "rev-vdW-DF2": [0.96, 1.01, 4.0, 6.0, 7.3], "r²SCAN+rVV10": [1.18, 1.19, 2.2, 4.4, 6.0], "optB88-vdW": [0.88, 0.95, 4.7, 6.5, 7.8], "RPBE": [0.77, 0.93, 4.9, 6.7, 7.9], "bonds_at_the_saddle": "H–H 0.76 Å", "log10_prefactor": 14.9}, {"step": "H2* → H2(g)", "times": "9/2", "rev-vdW-DF2": [0.05, 0.05, 11.1, 11.0, 11.0], "r²SCAN+rVV10": [0.06, 0.06, 11.0, 10.9, 10.9], "optB88-vdW": [0.06, 0.06, 11.0, 10.9, 10.9], "RPBE": [-0.02, 0.0, 11.8, 11.6, 11.5], "log10_prefactor": 11.4}]}]}, "competing_reactions": {"fastest_steps_of_each_reactant_and_ligand": {"H2O*": [{"step": "H2O* → H2O(g)", "rev-vdW-DF2": [0.53, 0.53, 10.0, 10.8, 11.3], "r²SCAN+rVV10": [0.7, 0.7, 8.2, 9.3, 10.1], "optB88-vdW": [0.52, 0.52, 10.1, 10.9, 11.4], "RPBE": [0.08, 0.08, 13.0, 13.1, 13.1], "log10_prefactor": 15.5}, {"step": "H2O* + O* → 2 OH*", "rev-vdW-DF2": [0.49, 0.49, 6.8, 7.7, 8.4], "r²SCAN+rVV10": [0.47, 0.47, 7.0, 7.9, 8.5], "optB88-vdW": [0.48, 0.48, 6.8, 7.8, 8.4], "RPBE": [0.58, 0.58, 5.8, 6.9, 7.7], "bonds_at_the_saddle": "O–H 1.23 Å, H–O 1.20 Å", "log10_prefactor": 12.0}, {"step": "H2O* → OH* + H*", "values": "as above"}], "CO*": [{"step": "CO* → CO(g)", "rev-vdW-DF2": [2.18, 2.18, -6.5, -2.7, 0.0], "r²SCAN+rVV10": [2.43, 2.43, -9.2, -4.8, -1.8], "optB88-vdW": [2.13, 2.13, -6.0, -2.3, 0.4], "RPBE": [1.8, 1.8, -2.5, 0.7, 2.9], "log10_prefactor": 16.5}, {"step": "CO* → C* + O*", "rev-vdW-DF2": [1.25, 3.12, -20.5, -14.8, -10.8], "r²SCAN+rVV10": [1.18, 3.24, -21.8, -15.9, -11.8], "optB88-vdW": [1.36, 3.23, -21.7, -15.8, -11.7], "RPBE": [1.66, 3.49, -24.5, -18.1, -13.6], "bonds_at_the_saddle": "C–O 1.82 Å", "log10_prefactor": 12.6}]}, "the_precursor_alone": {"about": "One dose and purge of the precursor on the clean face at 400 °C, in rev-vdW-DF2's simulation.", "gases_given_off_less_taken_up_per_nm2": {"CO(g)": 460000, "IrH(CO)4(g)": -120000, "H2(g)": 58000}, "left_on_each_nm2": {}, "one_of_its_routes": "IrH(CO)4(g) → Ir(s) + 4 CO(g) + 1/2 H2(g)", "steps": [{"step": "IrH(CO)4(g) → IrH(CO)2* + 2 CO*", "values": "as above"}, {"step": "IrH(CO)2* → Ir(CO)2* + H*", "rev-vdW-DF2": [0.05, 0.18, 10.9, 11.2, 11.4], "r²SCAN+rVV10": [0.06, 0.18, 10.9, 11.1, 11.4], "optB88-vdW": [0.02, 0.2, 10.7, 11.0, 11.2], "RPBE": [0.03, 0.31, 9.5, 10.0, 10.4], "bonds_at_the_saddle": "Ir–H 2.36 Å", "log10_prefactor": 12.8}, {"step": "Ir(CO)2* → Ir(CO)* + CO*", "values": "as above"}, {"step": "Ir(CO)* → Ir* + CO*", "values": "as above"}, {"step": "CO* → CO(g)", "times": "4", "values": "as above"}, {"step": "2 H* → H2*", "times": "1/2", "values": "as above"}, {"step": "H2* → H2(g)", "times": "1/2", "values": "as above"}, {"step": "Ir* → Ir(s)", "values": "as above"}]}, "by_thermodynamics": {"about": "Each reactant's most favourable overall reaction by itself or with the film, whatever its rate, among the calculated solids and this network's gases, by rev-vdW-DF2's free energy at 300 °C.", "IrH(CO)4": {"reaction": "IrH(CO)4(g) → Ir(s) + 7/4 C(s) + 2 CO2(g) + 1/4 CH4(g)", "electronic energy, and free energy at 200, 300 and 400 °C with each gas at 1 bar, in eV": {"rev-vdW-DF2": [-2.73, -2.99, -3.06, -3.13], "r²SCAN+rVV10": [-2.81, -3.07, -3.14, -3.21], "optB88-vdW": [-2.6, -2.86, -2.94, -3.01], "RPBE": [-2.0, -2.26, -2.33, -2.4]}, "agreement": "The functionals agree on the sign at 300 °C, where they differ by up to 0.81 eV, or 28% of its mean size."}, "H2O": "none"}, "decomposition_in_the_gas": {"method": "Single points in Gaussian bases in our DFT code, on PBE0-D3(BJ) structures, for the single steps that a search with the learned potential OrbMol-v2 found likeliest. Saddles have transition-state theory's rates, and bonds that break without one a ceiling, from rejoining at every collision. The rates are for 10 Pa of the vapour in 100 Pa of N2, and are forward ones alone, so less is lost where the products rejoin. Surfaces, chains and routes of several steps aren't counted, and can be far faster. Against 5 measured rates of silanes' and aluminium alkyls' eliminations at high pressure, the rates were off by a mean factor of 18.1 in ωB97M-V, 19.8 in PBE0-D3(BJ) and 86.0 in r²SCAN-D4. As free-energy barriers, in ωB97M-V, 8 differences between them of over 0.2 eV (0.68 on average) were 29% off, and 100% had the right sign. So ωB97M-V missed our pass mark (tenfold, with differences under 50% off and 85% right in sign). No transition metal's rate was checked, nor the slowing at low pressure. These rates aren't in the simulation.", "IrH(CO)4": {"fastest_at_400_°C": "IrH(CO)4 → IrH(CO)3 + CO", "log10 of a ceiling on the calculated channels' forward rate per second at 200, 300 and 400 °C": {"ωB97M-V": [4.3, 5.4, 6.0], "PBE0-D3(BJ)": [3.1, 4.5, 5.4], "r²SCAN-D4": [2.6, 4.2, 5.2], "ωB97M(2)": [3.8, 5.0, 5.8], "CCSD(T)": [4.7, 5.6, 6.1]}}, "H2O": {"fastest_at_400_°C": "H2O → OH + H", "log10 of a ceiling on the calculated channels' forward rate per second at 200, 300 and 400 °C": {"ωB97M-V": [-45.4, -36.0, -29.4], "PBE0-D3(BJ)": [-44.1, -35.0, -28.5], "r²SCAN-D4": [-44.1, -34.9, -28.5], "ωB97M(2)": [-45.7, -36.3, -29.6], "CCSD(T)": [-45.7, -36.3, -29.6]}}}}, "simulated_growth": {"about": "Simulated every 25 °C. Growth is the metal's atoms a nm² in the last cycle, and counts from 0.15. It's unlimited, as in chemical vapour deposition, if it's over 30 or if a dose of the precursor by itself still deposits over a quarter as much after 200 to 1,900 s of it, on the shared steps, which lack any traps or routes that this cycle's add. That deposit may then still be changing, by tenfold or more. What one reactant deposits otherwise is named at about that share, and etching is a net loss of the metal. Such rates assume an endless supply of gas. Self-limited growth needn't be saturated, since the cycle may clear the residues that stop a reactant by itself. A window is where growth is self-limited, the metal's share of the deposit is within 9 at.% of the film's, the precursor doesn't go on depositing with its residues, and no foreign solid is named. One is named only if it's favoured at the end of every dose (in unlimited growth, of the precursor's), among the elements and the incomplete set of compounds, nearly all binary, that were calculated. The face also has to hold over one atom a nm² of each of its foreign elements, even if only in whole ligands, so a solid may be favoured within a window too. Of several, the one that gains most for each of its atoms is named, though another may be more stable. All four functionals put every checked deposition from a halide, a carbonyl or RuO4 too far uphill, by about half of its enthalpy's mean size, so a lack of growth, or etching, may be false even where they agree.", "doubt": "The precursor's carbon has no sink in the model's main runs, so any that stays shuts the face, and limits the growth by assumption. A lack of deposition by the precursor alone, or a window's upper end, is therefore no sign that it's stable. In the other limit, if its carbon can also become graphite with no barrier, which may be too easy, the precursor alone first goes on depositing at 75 °C in rev-vdW-DF2. Only bare C atoms and chains become graphite, so any other fragments can jam the face, and delay that by over 100 K. Whether rev-vdW-DF2 has a window rests on which adsorbates are assumed to crowd each other.", "rev-vdW-DF2": {"outcomes": {"50 °C": "self-limited growth", "75 to 650 °C": "unlimited growth"}, "°C": [100, 150, 200, 250, 300, 350, 400], "Ir in a cycle": [4.8, 89, 1800, 20000, 120000, 120000, 120000], "Ir from the precursor alone, with no sink for its carbon": [3.6, 88, 1800, 20000, 120000, 120000, 120000], "Ir from the precursor alone, if its residues can form solids, and its carbon graphite, with no barrier": [3.6, 88, 1800, 20000, 120000, 120000, 120000], "C left in broken ligands by its first dose": [0, 0, 0, 0, 0, 0, 0]}, "r²SCAN+rVV10": {"outcomes": {"50 °C": "no growth of Ir", "75 °C": "self-limited growth", "100 to 650 °C": "unlimited growth"}, "°C": [100, 150, 200, 250, 300, 350, 400], "Ir in a cycle": [3.0, 15, 310, 4200, 34000, 120000, 120000], "Ir from the precursor alone, with no sink for its carbon": [1.9, 15, 310, 4200, 34000, 120000, 120000], "Ir from the precursor alone, if its residues can form solids, and its carbon graphite, with no barrier": [1.9, 15, 310, 4200, 34000, 120000, 120000], "C left in broken ligands by its first dose": [0, 0, 0, 0, 0, 0, 0], "at_50_°C_where_the_cycles_give_no_growth": {"left_on_each_nm2": {"H*": 5.7, "O*": 3.2, "Ir(CO)3*": 2.3, "IrH(CO)3*": 0.73}, "most_limiting_step": "CO* + O* → CO2*, in the dose and purge of H2O. Its barrier on the bare face is 1.42 eV. Made ten times faster both ways, it raises the growth a few cycles later from 0.02 to 0.056, the most of 6 tried that pile up no residue. Over the last 20 of 200 more cycles the mean growth is 0.053 with that haste, and 0.02 without."}}, "optB88-vdW": {"outcomes": {"50 °C": "self-limited growth", "75 to 650 °C": "unlimited growth"}, "°C": [100, 150, 200, 250, 300, 350, 400], "Ir in a cycle": [6.9, 160, 3100, 32000, 130000, 120000, 120000], "Ir from the precursor alone, with no sink for its carbon": [6.0, 160, 3100, 32000, 130000, 120000, 120000], "Ir from the precursor alone, if its residues can form solids, and its carbon graphite, with no barrier": [6.0, 160, 3100, 32000, 130000, 120000, 120000], "C left in broken ligands by its first dose": [0, 0, 0, 0, 0, 0, 0]}, "RPBE": {"outcomes": {"50 °C": "no growth of Ir", "75 to 650 °C": "unlimited growth"}, "°C": [100, 150, 200, 250, 300, 350, 400], "Ir in a cycle": [5.0, 110, 2100, 23000, 120000, 120000, 120000], "Ir from the precursor alone, with no sink for its carbon": [3.5, 110, 2100, 23000, 120000, 120000, 120000], "Ir from the precursor alone, if its residues can form solids, and its carbon graphite, with no barrier": [3.5, 110, 2100, 23000, 120000, 120000, 120000], "C left in broken ligands by its first dose": [0, 0, 0, 0, 0, 0, 0], "at_50_°C_where_the_cycles_give_no_growth": {"left_on_each_nm2": {"Ir(CO)2*": 3.7, "H*": 0.08, "CO*": 0.053}, "most_limiting_step": "Ir(CO)* → Ir* + CO*, in the dose and purge of IrH(CO)4. Its barrier on the bare face is 0.73 eV. Made ten times faster both ways, it raises the growth a few cycles later from 0.058 to 0.18, the most of 6 tried that pile up no residue. Over the last 20 of 200 more cycles the mean growth is 0.18 with that haste, and 0.058 without. It makes a bare adatom, which real growth may not need."}}, "rev-vdW-DF2, if every adsorbate crowds every other": {"50 °C": "no growth of Ir", "75 to 650 °C": "unlimited growth"}}, "one_simulated_cycle": {"about": "Cycle 10 of rev-vdW-DF2's simulation at 50 °C, on each nm². Only the largest amounts are given.", "doses": [{"dose": "IrH(CO)4", "gases_given_off_less_taken_up": {"CO(g)": 0.8, "CO2(g)": 0.7, "IrH(CO)4(g)": -0.39, "H2(g)": 0.23}, "left_after_its_purge": {"Ir(CO)3*": 3.0, "O*": 2.1, "H*": 1.8, "CO*": 0.15}}, {"dose": "H2O", "gases_given_off_less_taken_up": {"H2O(g)": -0.76, "H2(g)": 0.72, "CO2(g)": 0.057}, "left_after_its_purge": {"O*": 2.8, "Ir(CO)3*": 2.6, "H*": 1.9, "CO*": 1.2, "Ir(CO)2*": 0.084}}]}, "simulated_window_up_to_400_°C": {"rev-vdW-DF2": "50 °C", "r²SCAN+rVV10": "75 °C", "optB88-vdW": "50 °C", "RPBE": "none", "agreement": "The functionals disagree on whether there is one.", "rev-vdW-DF2, if every adsorbate crowds every other": "none", "what the precursor's own deposition leaves of each window if its carbon can also become graphite with no barrier": {"rev-vdW-DF2": "50 °C", "r²SCAN+rVV10": "75 °C", "optB88-vdW": "50 °C"}}}